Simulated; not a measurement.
{"formula": "SrBiGaO4", "space_group": "Cmcm", "property": "elastic stiffness", "method": {"name": "r²SCAN, from the stresses under strains of about 1% with the atoms relaxed, at 0 K", "program": "dft", "known_error": "In our tests of r²SCAN on semiconductors and insulators without moments, the bulk modulus was typically 6% from the measured one (167 crystals), and the shear modulus 4%, mostly too high (57)."}, "notes": ["The constants are the independent ones, in Voigt's notation, with x along a and y in the plane of a and b.", "The first three moduli are a polycrystal's, as Hill's means of Reuss's and Voigt's bounds, and they give the sound speeds and the Debye temperature. The hydrostatic bulk modulus is a single crystal's, in the limit of zero pressure. The minimum conductivity is Cahill's estimate of what vibrations alone would carry in the same solid fully disordered, at high temperature, and isn't the crystal's.", "An elastically stable crystal can still have unstable vibrations.", "The values leave out spin–orbit coupling.", "The remaining notes are on the crystal's structure and ground state.", "With spin–orbit coupling a gap in r²SCAN is usually too narrow, so it needn't be nearer the real one than the gap without."], "caution": "Some of these results are doubtful; see the notes after them.", "structure": {"cell": {"a": 6.179, "b": 9.577, "c": 7.538}, "sites": [["Sr", "4a", 0, 0, 0], ["Bi", "4c", 0, 0.3252, 0.25], ["Ga", "4c", 0, 0.6396, 0.25], ["O", "8f", 0, 0.2622, 0.5464], ["O", "8g", 0.2205, 0.4983, 0.25]], "relaxed_in": "r²SCAN", "starting_structure": "a calculated one from the Alexandria database"}, "values": {"bulk_modulus_GPa": 84.1, "shear_modulus_GPa": 25.6, "young_modulus_GPa": 69.6, "poisson_ratio": 0.36, "elastically_stable": true, "elastic_constants_GPa": {"C11": 109, "C12": 25.8, "C13": 56.5, "C22": 159, "C23": 85.9, "C33": 222, "C44": 11.4, "C55": 27.8, "C66": 11.1}, "density_g_per_cm3": 6.41, "hydrostatic_bulk_modulus_GPa": 76.3, "bulk_modulus_bounds_GPa": [76.3, 91.8], "shear_modulus_bounds_GPa": [19.6, 31.5], "universal_anisotropy_index": 3.2, "bulk_over_shear_modulus": 3.29, "young_moduli_along_x_y_z_GPa": [94.0, 126, 158], "linear_compressibilities_along_x_y_z_per_TPa": [7.73, 4.64, 0.74], "longitudinal_sound_speed_km_per_s": 4.29, "transverse_sound_speed_km_per_s": 2.0, "mean_sound_speed_km_per_s": 2.25, "debye_temperature_K": 266, "minimum_lattice_thermal_conductivity_W_per_m_K": 0.73}, "ground_state": {"method": "r²SCAN", "program": "dft", "energy_above_hull_meV_per_atom": 106, "magnetic_order": "none"}, "notes_on_the_results": {"notes": ["The crystal is so anisotropic that its polycrystal's shear modulus, and what follows from that, is only a rough guide.", "The remaining notes are on the crystal's structure and ground state.", "Without spin–orbit coupling, a wide gap in r²SCAN of an oxide of Bi is typically within about 10% of the measured edge of absorption."]}, "run_times": {"this_property": ["r²SCAN relaxation in a fixed cell for the elastic constants, 7 runs (14 atoms, 96 k-points): from 10 s (4 steps) to 18 s (6 steps) on 16 vCPUs (AMD EPYC), summing to 99 s."]}}